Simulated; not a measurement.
{"formula": "SrBr2·H2O", "space_group": "Pnma", "property": "Seebeck coefficient against doping and temperature", "of": {"carriers": "holes"}, "method": {"name": "Boltzmann equation at a constant relaxation time, on HSE06's bands with spin–orbit coupling, as our own script fitted them to its levels and r²SCAN's", "program": "The DFT code and BoltzTraP2 26.3.1", "known_error": "In our only tests with gaps over 1 eV in r²SCAN, on three oxides and TiCoSb, whose gaps reach 2.2 eV, it fell short of all 14 measured coefficients, typically by a third. Our checks add no k-points between the lines that a note describes, so a value can occasionally be off by several times what they show, above all where many bands cross near an edge, as in a supercell."}, "notes": ["Each mass is that of one parabolic band with as many holes and the same conductivity or Seebeck coefficient.", "The values without an axis are for grains of all orientations side by side.", "While one sign of carrier conducts, the coefficient depends on how the relaxation time changes with energy, and not on its length. The second set of values has scattering in proportion to the density of states, which in doped crystals missed measurements by more, nearly always falling short, and sometimes had the wrong sign.", "The highest power factor is sought among the dopings of 10¹⁷ to 10²¹ per cm³ that give the coefficient the carriers' own sign, and leave the Fermi level within 0.5 eV of the gap.", "Doping only moves the Fermi level in the static crystal's bands, which is crude at 10²¹ per cm³. Phonon drag and polarons are left out, and whether the crystal can be so doped or so heated isn't calculated.", "The remaining notes are on the crystal's structure and ground state.", "The gap in r²SCAN is typically 20 to 30% too narrow, by our tests."], "structure": {"cell": {"a": 11.464, "b": 4.31, "c": 9.227}, "sites": [["Sr", "4c", 0.19, 0.25, 0.1141], ["O", "4c", 0.1745, 0.25, 0.6127], ["H", "4c", 0.1188, 0.25, 0.6922], ["H", "4c", 0.126, 0.25, 0.5264], ["Br", "4c", 0.3847, 0.25, 0.848], ["Br", "4c", 0.3985, 0.25, 0.3848]], "relaxed_in": "r²SCAN", "starting_structure": "a calculated one from the Materials Project"}, "values": {"net_doping_per_cm3": [1e+18, 1e+19, 1e+20, 1e+21], "seebeck_coefficient_microvolt_per_K": {"300 K": [542, 346, 166, 55], "600 K": [654, 456, 264, 111], "900 K": [723, 525, 330, 156]}, "seebeck_coefficient_with_scattering_by_density_of_states_microvolt_per_K": {"300 K": [475, 279, 101, -2], "600 K": [574, 376, 184, 33], "900 K": [639, 441, 246, 73]}, "seebeck_coefficient_by_axis_microvolt_per_K": {"a": {"300 K": [534, 337, 155, 21], "600 K": [627, 430, 236, 73], "900 K": [691, 493, 298, 126]}, "b": {"300 K": [550, 354, 178, 82], "600 K": [682, 484, 294, 138], "900 K": [750, 552, 356, 177]}, "c": {"300 K": [562, 366, 182, 68], "600 K": [668, 470, 277, 117], "900 K": [733, 534, 339, 161]}}, "conductivity_over_relaxation_time_1e18_per_ohm_m_s": {"300 K": [0.019, 0.18, 1.6, 9.2], "600 K": [0.012, 0.12, 1.1, 7.9], "900 K": [0.0087, 0.086, 0.84, 6.6]}, "conductivity_over_relaxation_time_by_axis_1e18_per_ohm_m_s": {"a": {"300 K": [0.031, 0.3, 2.6, 11], "600 K": [0.018, 0.18, 1.6, 8.7], "900 K": [0.011, 0.11, 1.0, 6.9]}, "b": {"300 K": [0.018, 0.18, 1.7, 12], "600 K": [0.014, 0.14, 1.4, 11], "900 K": [0.011, 0.11, 1.1, 9.9]}, "c": {"300 K": [0.0066, 0.066, 0.63, 4.1], "600 K": [0.005, 0.05, 0.48, 3.6], "900 K": [0.0037, 0.037, 0.36, 3.0]}}, "fermi_level_below_the_valence_band_top_eV": {"300 K": [-0.1, -0.04, 0.03, 0.16], "600 K": [-0.27, -0.15, -0.03, 0.13], "900 K": [-0.47, -0.3, -0.11, 0.09]}, "conductivity_mass_in_electron_masses": {"300 K": [1.5, 1.5, 1.7, 3.1], "600 K": [2.3, 2.3, 2.5, 3.6], "900 K": [3.2, 3.3, 3.4, 4.3]}, "seebeck_mass_in_electron_masses": {"300 K": [1.5, 1.5, 1.5, 1.9], "600 K": [1.7, 1.7, 1.8, 2.0], "900 K": [2.0, 2.0, 2.0, 2.2]}, "highest_power_factor_over_relaxation_time_1e10_W_per_m_K2_s": {"300 K": 4.6, "600 K": 11, "900 K": 16}, "doping_at_that_power_factor_per_cm3": {"300 K": 1e+20, "600 K": 5e+20, "900 K": 9e+20}, "seebeck_coefficient_at_that_power_factor_microvolt_per_K": {"300 K": 149, "600 K": 154, "900 K": 164}, "gap_of_these_bands_eV": 5.39}, "ground_state": {"method": "r²SCAN", "program": "dft", "energy_above_hull_meV_per_atom": 0, "magnetic_order": "none"}, "notes_on_the_results": {"notes": ["The bands are r²SCAN's, corrected by a fit to HSE06's own levels at 36 k-points. Near the edges the fit misses a point that is left out of it by about 1 meV, on average.", "The bands have a gap of 5.39 eV, against a gap of 4.92 eV in r²SCAN with spin–orbit coupling.", "Within 0.3 eV of their top, the valence bands have maxima at Γ (one valley) and at Γ (one valley, 0.22 eV lower).", "The sums count the calculated bands' states within 1.2 eV of the band edges, with BoltzTraP2's limit on the Fermi function's argument (fd._FD_XMAX) set to 60. For the second set, our script finds the mean squared velocity at each energy in bins of 0.005 meV, on up to eight randomly shifted k-meshes.", "BoltzTraP2 interpolated the bands from 414 k-points that symmetry leaves distinct, and misses further points near the edges by about 2 meV. The crystal's lattice planes lie up to 11.5 Å apart, so each k-point near a band edge was put on a line of 16 across the zone, at right angles to those planes. As a check, the sums were repeated with lines of half as many, and with a Fourier series that is smoother from one line to the next, each time with other random shifts. That changes the given tables of Seebeck coefficients and conductivities by 3% or less, with a coefficient's size taken as at least 86 μV/K and at most 500."]}, "run_times": {"this_property": ["r²SCAN+SOC single point with band energies, 5 runs (24 atoms, 24 k-points): from 13 s (bands at 6 k-points) to 44 s (bands at 54 k-points) on 16 vCPUs, summing to 2.1 min.", "Gaussian-process model of a hybrid's correction to the bands, 3 runs: 1 to 2 s each on 4 vCPUs (AMD EPYC), summing to 5 s.", "HSE06+SOC single point with band energies, 2 runs (24 atoms, 8 k-points, light settings): 2.5 min (bands at 12 k-points) and 3.3 min (bands at 18 k-points) on 16 vCPUs (AMD EPYC).", "r²SCAN+SOC single point with band energies, 4 runs (24 atoms, 24 k-points): from 65 s to 96 s (both of those: bands at 83 k-points) on 16 vCPUs (Intel Xeon), summing to 5.0 min.", "BoltzTraP2, band interpolation and Boltzmann transport, 3 runs (24 atoms, 18 bands): from 16 s (222 irreducible k-points) to 22 s (414 irreducible k-points) on 4 vCPUs (AMD EPYC), summing to 59 s.", "BoltzTraP2, band interpolation and search for valleys (24 atoms, 18 bands, 89 irreducible k-points): 3 s on 4 vCPUs (AMD EPYC).", "Together these used 3.5 vCPU-hours."]}}